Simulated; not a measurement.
{"formula": "MgFeF4", "space_group": "Cmmm", "property": "magnetic ground state among collinear orders", "method": {"name": "r²SCAN+U (U = 2.5 eV on Fe)", "program": "dft", "known_error": "On oxides and halides with a U in our tests, it told rightly whether a magnet has a net moment or is an antiferromagnet in 158 of 184, missed measured ordered moments by 0.3 μB on average, and gave an order to 10 of 11 that really have none. Its competing phases and elements may have used one too. Put on one zero, their energies agreed within 0.13 meV per atom in nine of ten, but about one magnetic run in fifty ended in another state."}, "notes": ["The moments are spins alone, and a site's is that within a sphere whose radius is about 0.4 of its atom's shortest bond.", "A label such as F1 counts that element's sites, in the structure's order.", "In our tests on five chlorides and bromides, the gap in r²SCAN with a U was up to 1.5 eV too narrow. We have tested no fluoride, whose gap may be several eV too narrow."], "caution": "Some of these results are doubtful; see the notes after them.", "structure": {"cell": {"a": 6.608, "b": 6.663, "c": 3.155}, "sites": [["Mg", "2a", 0, 0, 0], ["Fe", "2c", 0.5, 0, 0.5], ["F", "4h", 0.1928, 0, 0.5], ["F", "4i", 0, 0.2935, 0]], "relaxed_in": "r²SCAN+U (U = 2.5 eV on Fe)", "starting_structure": "a calculated one from the Open Quantum Materials Database"}, "values": {"magnetic_order": "antiferromagnetic", "kind_of_order_is_decided_in_this_method": false, "net_moment_μB_per_formula_unit": 0.0, "site_moments_μB": {"Fe": [3.48, -3.48], "F1": [0.03, -0.03], "F2": [0.05, -0.05]}, "list_of_orders": [{"order": "the ground state's order (spins opposed in none of the Fe–Fe pairs at 3.15 Å and half at 4.69 Å)", "energy_meV_per_magnetic_atom": -0.5}, {"order": "spins opposed in none of the Fe–Fe pairs at 3.15 Å and all at 4.69 Å", "energy_meV_per_magnetic_atom": -0.4}, {"order": "parallel spins", "energy_meV_per_magnetic_atom": 0}, {"order": "spins opposed in half of the Fe–Fe pairs at 3.15 Å and all at 4.69 Å", "energy_meV_per_magnetic_atom": 0.7}, {"order": "spins opposed in all of the Fe–Fe pairs at 3.15 Å and half at 4.69 Å", "energy_meV_per_magnetic_atom": 1.4}]}, "ground_state": {"method": "r²SCAN+U", "program": "dft", "energy_above_hull_meV_per_atom": 13}, "notes_on_the_results": {"notes": ["By their coarse meshes of k-points, the list's energies can be several meV off.", "The magnetic order is undecided, since the lowest states are too close to rank with confidence. One of them has a net moment of 4.0 μB per formula unit, and the values are for another. Spins are parallel out to 3.15 Å, and opposed in half of the Fe–Fe pairs at 4.69 Å and in half at 5.65 Å. The spins form alternating (110) layers, 4.7 Å apart.", "This is the lowest state found from ten collinear starts. The list's distances and energies, per Fe, are from rougher runs with fewer k-points, on the structure relaxed from parallel spins. With the full k-points, and relaxed only where that promised a gain, this state lies 0.5 meV per Fe below parallel spins. Relaxing this order promised next to no gain, so its structure is the one to which the parallel start relaxed. The gap depends on the order: in r²SCAN+U and on the same k-points, another state, with a net moment of 4.0 μB per formula unit, has a gap that is 0.19 eV narrower. In the rougher runs, an opposed order at +1.4 meV per Fe has a gap in r²SCAN+U that is 0.39 eV wider than parallel spins'. The list leaves out further states, from +0.7 up.", "The electrons with a U may settle in several states, and this is the lowest that a search found in this cell."]}}